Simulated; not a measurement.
{"material": "Hf0.5Zr0.5O2 with Sc on 6.25% of the cation sites and compensating vacancies on 1.56% of the O sites, as a (001) film at +2% biaxial strain", "series": ["Hf0.5Zr0.5O2 with 2 X on cation sites and 1 anion vacancy, in a cell of 32 formula units, as a (001) film at +2% strain: the element X changes", "Hf0.5Zr0.5O2 with 2 Sc on cation sites and 1 anion vacancy, in a cell of 32 formula units, as a (001) film: the strain changes", "Fluorite oxides with 2 Sc on cation sites and 1 anion vacancy, in a cell of 32 formula units, as a (001) film at +2% strain: the host changes", "Hf0.5Zr0.5O2 with 2n Sc on cation sites and n anion vacancies, in a cell of 32 formula units, as a (001) film at +2% strain: the number n changes"], "method": "Plane-wave PAW DFT in our DFT code, with static nuclei, in a neutral periodic cell of 32 formula units, Hf15Zr15Sc2O63. Structures were searched with the learned potential PET-MAD, which also proposed the steps, and relaxed on r²SCAN+rVV10's forces at the k-point (¼, ¼, ¼). Values in r²SCAN, PBEsol and LDA are each relaxed again in that functional, on its own lattice, and HSE06's are single points on the r²SCAN+rVV10 structures. Energies, gaps and charges are taken on four k-points that include Γ, after a search for lower electronic states, which also tries spin in the main method, and in the others if the gap is narrow. A gap is between the last filled and the first empty level there, a defect's included. The smooth cutoff is centred at 570 eV, or 510 eV in HSE06. The film is a bulk cell with no surfaces, whose plane is held at this strain from the same composition's stress-free polar phase (positive is tensile). It can stretch and shear out of that plane. The polar phase's long axis is a, its polar and spacer layers alternate along b, and its polar axis is c. Space groups are those of the pure oxides. Each phase was tested for a plateau by relaxing its atoms further, towards 0.001 eV/Å, and then its cell if they moved, and any fall of over 0.5 meV per formula unit was kept. The cations are in one fixed quasi-random arrangement. Coordinations are Hoppe's effective ones, with their weighted bond lengths. PET-MAD tried each compensating vacancy or guest anion on each site in turn, separately in each stress-free phase. The search for the tetragonal phase leans against forms in which Hf and Zr lose their eighth bond, and of two searches for a sevenfold phase, one that keeps it whole is preferred to one that half collapses. Each rival phase is clamped to the same plane, in the lowest of the orientations that fit it best. The polar phase has the film's named orientation, and is listed again in its own lowest one, which is the fair match for its rivals. Lattices are in the first one's axes. The orientations that are tried follow the pure phase's shape and symmetry, so with dopants or vacancies an untried one can lie lower. The other methods keep the main one's orientations, which needn't be their lowest, as the functionals differ in how far they favour a denser one. A phase that wasn't found may last in an orientation that fits less well. Two cells' levels are lined up by the mean electrostatic potential at their O atoms. There is no vibrational, surface or interface energy.", "known_errors": ["The checks against measurements give mean differences, for r²SCAN+rVV10 unless another method is named. Our marks were set beforehand. A value's is in brackets, and changes between compositions or stresses have to be within 50% of their size, with 80% going the right way.", "The polar phase's lattice constants, against measured ones of HfO2 with Ce, Y or Zr and of ZrO2: 0.6% off on 16 values (mark 1%). This met our marks.", "The HSE06 gap, against a film of Hf0.5Zr0.5O2: 6% too high on 1 value (mark 10%). This met our marks.", "The tetragonal phase's energy over the monoclinic's at 0 K, against the heats of that change in hot HfO2 and ZrO2: 28% too high on 2 values (mark 30%); the change is 98% off. This missed our marks.", "Whether the dopants with which one lab found a high remanent polarisation (Y, La, Sr, Ba, Nd, Sm and Er) favour polar over monoclinic HfO2, at 6.25%, more than those with a low one (Al, Ga, In, Mg, Co and Ni): 42 of 42 pairs go the right way. This met our marks. The order within either group wasn't tested.", "Which way HfO2's phases move with more Y, Sr, Ba, Mg or Ce, against experiment: 5 of 6 go the right way. This met our marks. The wrong one is Mg's.", "Other dopants weren't checked, nor the effects of vacancies or strain.", "VASP's r²SCAN+rVV10 differs by 6% on 23 energies (of 36 meV per formula unit on average).", "In undoped crystals, on 33 energies (of 47 meV per formula unit on average), the differences from the RPA are 6% for r²SCAN+rVV10, 33% for r²SCAN, 13% for PBEsol, 35% for LDA and 50% for HSE06.", "A doped cell's stress-free phases are searched twice, the second time harder. So a lower form may remain.", "Another quasi-random arrangement of the dopants changed 84 energies between phases by 24% on average, and 28 meV per formula unit at most."], "energy_over_the_polar_phase_meV_per_formula_unit": {"monoclinic (P2₁/c)": {"r²SCAN+rVV10": -71.5, "r²SCAN": -87.2, "PBEsol": -86.6, "LDA": -76.3, "HSE06": -96.6, "methods_agree_on_the_sign": "yes"}, "antipolar orthorhombic (Pbca)": {"r²SCAN+rVV10": -23.9, "r²SCAN": -17.8, "PBEsol": -20.9, "LDA": -24.8, "HSE06": -13.3, "methods_agree_on_the_sign": "yes"}, "best-oriented polar": {"r²SCAN+rVV10": -14.6, "r²SCAN": -14.5, "PBEsol": -13.3, "LDA": -13.1, "HSE06": -13.4, "methods_agree_on_the_sign": "yes"}}, "lowest_of_these": {"r²SCAN+rVV10": "monoclinic", "r²SCAN": "monoclinic", "PBEsol": "monoclinic", "LDA": "monoclinic", "HSE06": "monoclinic"}, "changes": {"from": "Hf0.5Zr0.5O2 with Sc on 6.25% of the cation sites and compensating vacancies on 1.56% of the O sites, as a (001) film at 0% biaxial strain", "the monoclinic (P2₁/c) phase's energy over that of the polar phase in the film's named orientation, in meV per formula unit": {"r²SCAN+rVV10": -38.6, "r²SCAN": -40.7, "PBEsol": -38.1, "LDA": -38.6, "HSE06": -42.0, "methods_agree_on_the_sign": "yes"}, "the antipolar orthorhombic (Pbca) phase's energy over that of the polar phase in the film's named orientation, in meV per formula unit": {"r²SCAN+rVV10": -11.7, "r²SCAN": -9.4, "PBEsol": -11.1, "LDA": -12.9, "HSE06": -7.9, "methods_agree_on_the_sign": "yes"}, "the best-oriented polar phase's energy over that of the polar phase in the film's named orientation, in meV per formula unit": {"r²SCAN+rVV10": -14.6, "r²SCAN": -14.5, "PBEsol": -13.3, "LDA": -13.1, "HSE06": -13.4, "methods_agree_on_the_sign": "yes"}, "the polar phase's gap, in eV": {"r²SCAN+rVV10": -0.03, "r²SCAN": -0.01, "PBEsol": -0.01, "LDA": -0.02, "HSE06": -0.03, "methods_agree_on_the_sign": "too close to tell"}, "the polar phase's last filled and first empty levels, in eV": {"HSE06": [-0.04, -0.06]}}, "phases": {"polar orthorhombic (Pca2₁)": {"search": "PET-MAD relaxed 17 starts, of which 17 kept this phase, and r²SCAN+rVV10 refined 1.", "r²SCAN+rVV10": {"a_b_c_A": [5.346, 5.141, 5.016], "angles_deg": [89.8, 89.8, 90.0], "volume_per_cation_site_A3": 34.46, "by_element": {"Sc": {"coordination": 6.0, "bond_A": 2.147, "bader_charge_e": 2.12}, "Hf": {"coordination": 6.6, "bond_A": 2.141, "bader_charge_e": 2.73}, "Zr": {"coordination": 6.5, "bond_A": 2.153, "bader_charge_e": 2.69}, "O": {"coordination": 3.4, "bond_A": 2.147, "bader_charge_e": -1.36}}, "mean_anion_shifts_from_fluorite_A": {"tetragonal_along_a": 0.366, "polar_along_c": 0.252, "antipolar_along_c": 0.258}, "mean_stress_in_the_plane_GPa": 8.2, "rms_shift_from_the_pure_phase_A": 0.09}, "r²SCAN": {"a_b_c_A": [5.362, 5.152, 5.033], "angles_deg": [89.8, 89.8, 90.0]}, "PBEsol": {"a_b_c_A": [5.338, 5.135, 5.006], "angles_deg": [89.8, 89.8, 90.0]}, "LDA": {"a_b_c_A": [5.291, 5.096, 4.96], "angles_deg": [89.7, 89.8, 90.0]}, "gap_eV": {"r²SCAN+rVV10": 3.85, "r²SCAN": 3.94, "PBEsol": 3.48, "LDA": 3.43, "HSE06": 5.0}, "lowest_sites_found": [{"what": "anion vacancy", "bonded_sites": ["Hf", "Sc", "Zr"], "nearest_dopant_A": 2.1}]}, "monoclinic (P2₁/c)": {"search": "PET-MAD relaxed 20 starts, of which 20 kept this phase, and r²SCAN+rVV10 refined 2.", "r²SCAN+rVV10": {"a_b_c_A": [5.346, 5.141, 5.135], "angles_deg": [90.2, 99.6, 90.0], "volume_per_cation_site_A3": 34.79, "by_element": {"Sc": {"coordination": 6.1, "bond_A": 2.128, "bader_charge_e": 2.11}, "Hf": {"coordination": 6.6, "bond_A": 2.123, "bader_charge_e": 2.72}, "Zr": {"coordination": 6.6, "bond_A": 2.136, "bader_charge_e": 2.68}, "O": {"coordination": 3.4, "bond_A": 2.131, "bader_charge_e": -1.35}}, "mean_stress_in_the_plane_GPa": 0.1}, "r²SCAN": {"a_b_c_A": [5.362, 5.152, 5.148], "angles_deg": [90.2, 99.6, 90.0]}, "PBEsol": {"a_b_c_A": [5.338, 5.135, 5.131], "angles_deg": [90.2, 99.9, 90.0]}, "LDA": {"a_b_c_A": [5.291, 5.096, 5.091], "angles_deg": [90.2, 99.9, 90.0]}, "gap_eV": {"r²SCAN+rVV10": 3.9, "r²SCAN": 3.97, "PBEsol": 3.49, "LDA": 3.43, "HSE06": 5.03}, "last_filled_and_first_empty_levels'_shifts_from_the_polar_phase_eV": {"HSE06": [0.09, 0.12]}, "lowest_sites_found": [{"what": "anion vacancy", "bonded_sites": ["Hf", "Sc", "Zr"], "nearest_dopant_A": 2.0}]}, "antipolar orthorhombic (Pbca)": {"search": "PET-MAD relaxed 18 starts, of which 18 kept this phase, and r²SCAN+rVV10 refined 1.", "r²SCAN+rVV10": {"a_b_c_A": [5.346, 5.141, 4.939], "angles_deg": [89.8, 90.4, 90.0], "volume_per_cation_site_A3": 33.93, "by_element": {"Sc": {"coordination": 6.3, "bond_A": 2.158, "bader_charge_e": 2.12}, "Hf": {"coordination": 6.8, "bond_A": 2.144, "bader_charge_e": 2.73}, "Zr": {"coordination": 6.7, "bond_A": 2.156, "bader_charge_e": 2.69}, "O": {"coordination": 3.4, "bond_A": 2.149, "bader_charge_e": -1.36}}, "mean_stress_in_the_plane_GPa": 6.9}, "r²SCAN": {"a_b_c_A": [5.362, 5.152, 4.954], "angles_deg": [89.8, 90.4, 90.0]}, "PBEsol": {"a_b_c_A": [5.338, 5.135, 4.933], "angles_deg": [89.8, 90.4, 90.0]}, "LDA": {"a_b_c_A": [5.291, 5.096, 4.892], "angles_deg": [89.8, 90.4, 90.0]}, "gap_eV": {"r²SCAN+rVV10": 3.99, "r²SCAN": 4.08, "PBEsol": 3.62, "LDA": 3.56, "HSE06": 5.16}, "last_filled_and_first_empty_levels'_shifts_from_the_polar_phase_eV": {"HSE06": [-0.09, 0.07]}, "lowest_sites_found": [{"what": "anion vacancy", "bonded_sites": ["Hf", "Sc", "Zr"], "nearest_dopant_A": 2.0}]}, "tetragonal (P4₂/nmc)": {"search": "PET-MAD relaxed 1 start, of which 0 kept this phase, and r²SCAN+rVV10 refined 1.", "not_found": "In r²SCAN+rVV10 it relaxed to a structure nearer to the polar phase. It ended 0.09 Å rms from the pure polar phase, with 0 atoms over 0.7 Å from its sites, and 8% of the way to the Pbcn phase. That end lies at -12.5 meV per formula unit from the polar phase."}, "non-polar orthorhombic (Pbcn)": {"search": "PET-MAD relaxed 2 starts, of which 0 kept this phase, and r²SCAN+rVV10 refined 1.", "not_found": "In r²SCAN+rVV10 it relaxed to a structure nearer to the polar phase. It ended 0.09 Å rms from the pure polar phase, with 0 atoms over 0.7 Å from its sites, and 6% of the way to another variant of it. That end lies at -12.1 meV per formula unit from the polar phase."}, "best-oriented polar": {"search": "PET-MAD relaxed 18 starts, of which 18 kept this phase, and r²SCAN+rVV10 refined 2.", "r²SCAN+rVV10": {"a_b_c_A": [5.346, 5.141, 4.981], "angles_deg": [89.8, 90.3, 90.0], "volume_per_cation_site_A3": 34.22, "by_element": {"Sc": {"coordination": 6.0, "bond_A": 2.145, "bader_charge_e": 2.12}, "Hf": {"coordination": 6.6, "bond_A": 2.137, "bader_charge_e": 2.73}, "Zr": {"coordination": 6.5, "bond_A": 2.149, "bader_charge_e": 2.69}, "O": {"coordination": 3.4, "bond_A": 2.143, "bader_charge_e": -1.36}}, "mean_stress_in_the_plane_GPa": 6.0}, "r²SCAN": {"a_b_c_A": [5.362, 5.152, 4.997], "angles_deg": [89.8, 90.3, 90.0]}, "PBEsol": {"a_b_c_A": [5.338, 5.135, 4.974], "angles_deg": [89.8, 90.3, 90.0]}, "LDA": {"a_b_c_A": [5.291, 5.096, 4.932], "angles_deg": [89.7, 90.3, 90.0]}, "gap_eV": {"r²SCAN+rVV10": 3.91, "r²SCAN": 3.99, "PBEsol": 3.53, "LDA": 3.48, "HSE06": 5.06}, "last_filled_and_first_empty_levels'_shifts_from_the_polar_phase_eV": {"HSE06": [-0.01, 0.05]}}}, "r²SCAN+rVV10_structure_of_the_polar_phase": {"cell_A": [[10.691, 0.0, 0.0], [0.0, 10.281, 0.0], [0.026, 0.04, 10.031]], "fractional_positions": {"Sc": "0.0158 0.0039 0.0033; 0.2217 0.5302 0.2629", "Hf": "0.0158 0.0095 0.4974; 0.9828 0.2404 0.7501; 0.0161 0.5062 0.5031; 0.9831 0.7450 0.2482; 0.2653 0.2440 0.4984; 0.2658 0.7440 0.5018; 0.5021 0.2358 0.2586; 0.4861 0.2421 0.7500; 0.5127 0.5078 0.9981; 0.5130 0.5084 0.4969; 0.4821 0.7403 0.2485; 0.7347 0.0090 0.7525; 0.7673 0.2420 0.9995; 0.7687 0.2425 0.5008; 0.7666 0.7419 0.9981", "Zr": "0.9867 0.2440 0.2462; 0.0168 0.5070 0.0023; 0.9838 0.7442 0.7534; 0.2328 0.0090 0.2506; 0.2312 0.0042 0.7457; 0.2571 0.2319 0.9810; 0.2357 0.5065 0.7485; 0.2633 0.7424 0.9989; 0.5149 0.0067 0.0032; 0.5157 0.0042 0.5022; 0.4861 0.7412 0.7500; 0.7413 0.0057 0.2496; 0.7339 0.5099 0.2493; 0.7345 0.5067 0.7497; 0.7668 0.7435 0.5012", "O": "0.1426 0.1461 0.1240; 0.1144 0.1448 0.3739; 0.1363 0.1425 0.6215; 0.1135 0.1423 0.8702; 0.0822 0.4054 0.1755; 0.1799 0.4094 0.4314; 0.0659 0.4072 0.6794; 0.1839 0.4068 0.9281; 0.1299 0.6529 0.1267; 0.1093 0.6473 0.3786; 0.1397 0.6409 0.6252; 0.1125 0.6379 0.8753; 0.0675 0.9118 0.1850; 0.1846 0.9117 0.4310; 0.0659 0.9077 0.6736; 0.1815 0.9051 0.9230; 0.3887 0.1416 0.1228; 0.3670 0.1110 0.3721; 0.3895 0.1122 0.6223; 0.3629 0.1027 0.8709; 0.4241 0.3490 0.4110; 0.3176 0.3399 0.6754; 0.4262 0.3445 0.9257; 0.3841 0.6057 0.1249; 0.3616 0.6159 0.3758; 0.3882 0.6076 0.6236; 0.3629 0.6091 0.8738; 0.3214 0.8489 0.1738; 0.4331 0.8428 0.4270; 0.3191 0.8417 0.6760; 0.4340 0.8419 0.9285; 0.6426 0.1419 0.1286; 0.6194 0.1403 0.3801; 0.6398 0.1433 0.6284; 0.6098 0.1421 0.8783; 0.5569 0.4050 0.1735; 0.6764 0.4025 0.4230; 0.5651 0.4056 0.6723; 0.6787 0.4057 0.9264; 0.6341 0.6421 0.1238; 0.6094 0.6403 0.3734; 0.6369 0.6391 0.6229; 0.6129 0.6413 0.8746; 0.5655 0.9118 0.1824; 0.6842 0.9078 0.4291; 0.5679 0.9087 0.6796; 0.6810 0.9092 0.9303; 0.8886 0.1116 0.1232; 0.8658 0.1098 0.3749; 0.8883 0.1080 0.6232; 0.8579 0.1139 0.8706; 0.8188 0.3464 0.1748; 0.9302 0.3451 0.4262; 0.8182 0.3426 0.6754; 0.9327 0.3424 0.9272; 0.8854 0.6082 0.1249; 0.8612 0.6089 0.3747; 0.8890 0.6096 0.6254; 0.8605 0.6071 0.8751; 0.8163 0.8394 0.1769; 0.9321 0.8452 0.4261; 0.8158 0.8430 0.6799; 0.9296 0.8397 0.9292"}}, "run_times": ["one phase's search with PET-MAD, and its r²SCAN+rVV10 relaxations in our DFT code, 5 runs (95 atoms): 687 to 1,662 s each on 4 vCPUs (AMD EPYC).", "one phase's search with PET-MAD, and its r²SCAN+rVV10 relaxations in our DFT code, 5 runs (95 atoms): 828 to 2,273 s each on 8 vCPUs (AMD EPYC).", "tighter r²SCAN+rVV10 relaxations of the phases in our DFT code, 5 runs (95 atoms): 45 to 159 s each on 8 vCPUs (AMD EPYC, Intel Xeon).", "one phase's r²SCAN+rVV10 relaxations in our DFT code as a clamped film, with starts and steps from PET-MAD, 6 runs (95 atoms): 242 to 734 s each on 8 vCPUs (AMD EPYC, Intel Xeon).", "r²SCAN+rVV10 single points in our DFT code, with a search for lower electronic states and Bader charges (95 atoms): 2,557 s on 8 vCPUs (AMD EPYC 9755).", "the phases, bands and saddle relaxed again in r²SCAN, in our DFT code, with steps from PET-MAD (95 atoms): 5,864 s on 8 vCPUs (Intel Xeon).", "tighter r²SCAN relaxations of the phases in our DFT code (95 atoms): 404 s on 8 vCPUs (Intel Xeon).", "r²SCAN single points in our DFT code, with a search for lower electronic states (95 atoms): 907 s on 8 vCPUs (AMD EPYC).", "the phases, bands and saddle relaxed again in PBEsol, in our DFT code, with steps from PET-MAD (95 atoms): 1,458 s on 8 vCPUs (AMD EPYC).", "tighter PBEsol relaxations of the phases in our DFT code (95 atoms): 253 s on 8 vCPUs (Intel Xeon).", "PBEsol single points in our DFT code, with a search for lower electronic states (95 atoms): 697 s on 8 vCPUs (Intel Xeon).", "the phases, bands and saddle relaxed again in LDA, in our DFT code, with steps from PET-MAD (95 atoms): 4,058 s on 8 vCPUs (Intel Xeon).", "tighter LDA relaxations of the phases in our DFT code (95 atoms): 429 s on 8 vCPUs (Intel Xeon).", "LDA single points in our DFT code, with a search for lower electronic states (95 atoms): 418 s on 8 vCPUs (Intel Xeon).", "HSE06 single points in our DFT code, with a search for lower electronic states (95 atoms): 3,277 s on 16 vCPUs (AMD EPYC).", "HSE06 single points in our DFT code, with a search for lower electronic states, 2 runs (95 atoms): 66 to 87 s each on one H100."]}